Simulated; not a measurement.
{"formula": "Ca8RhPd2", "space_group": "Cm", "property": "relaxed structure and formation energy", "method": {"name": "r²SCAN", "program": "dft", "known_error": "On alloys and other crystals with few anions or none in our tests, it missed measured formation enthalpies by 0.05 eV per atom and volumes by 1.5% on average. Its competing phases and elements may have used any of our builds. Put on one zero, their energies agreed within 0.13 meV per atom in nine of ten, but about one magnetic run in fifty ended in another state."}, "notes": ["A learned potential took the relaxation's first steps, and DFT finished it. No distortion of lower symmetry was looked for, except any that an order of spins or orbitals brings, so the crystal may be unstable against one.", "The hull is built from a list of measured and predicted phases of these elements, in the same method. Most of those were relaxed by a learned potential and then loosely by DFT, which in a few left the potential's cell as it was.", "In our tests the cohesive energies of 22 transition metals missed by 0.4 eV per atom on average, and a compound carries its elements' errors in proportion.", "The states at the Fermi level are averaged over about 0.1 eV.", "A label such as Ca1 counts that element's sites, in the structure's order.", "The formation energy is relative to fcc Ca, fcc Rh and fcc Pd (ferromagnetic in r²SCAN, unlike the real metal; the moments lower that metal by about 10 meV per Pd atom).", "Our list of phases has no other structure of this formula, so none was compared."], "structure": {"cell": {"a": 8.629, "b": 12.937, "c": 6.446, "beta": 110.89}, "sites": [["Ca", "2a", 0, 0, 0], ["Ca", "2a", 0.3006, 0, 0.6228], ["Ca", "4b", 0.1377, 0.301, 0.7878], ["Ca", "4b", 0.357, 0.3702, 0.3855], ["Ca", "4b", 0.4397, 0.1337, 0.1781], ["Rh", "2a", 0.6421, 0, 0.0102], ["Pd", "4b", 0.1654, 0.1846, 0.3329]], "relaxed_in": "r²SCAN", "before_relaxation": {"source": "a calculated one from the Alexandria database", "space_group": "Cm", "cell": {"a": 8.68, "b": 13.052, "c": 6.361, "beta": 110.85}, "sites": [["Ca", "2a", 0, 0, 0], ["Ca", "2a", 0.3002, 0, 0.6249], ["Ca", "4b", 0.1387, 0.2979, 0.794], ["Ca", "4b", 0.3568, 0.3709, 0.39], ["Ca", "4b", 0.4397, 0.1324, 0.1827], ["Rh", "2a", 0.6426, 0, 0.0074], ["Pd", "4b", 0.1629, 0.1852, 0.3302]]}}, "values": {"formation_energy_eV_per_atom": -0.34, "energy_above_hull_meV_per_atom": 78, "cohesive_energy_eV_per_atom": 3.1, "band_gap_eV": 0.0, "states_at_fermi_level_per_eV_per_atom": 0.54, "unenhanced_sommerfeld_coefficient_mJ_per_K2_per_mol_of_atoms": 1.27, "density_g_per_cm3": 3.14, "volume_Å3_per_atom": 30.56, "magnetic_order": "none", "dimensions_of_bonding": 3, "is_polar": true, "nearest_neighbours_Å": {"Ca–Pd": 2.87, "Ca–Rh": 2.93}, "neighbours": {"Ca1": "1 Rh at 3.11 Å, 2 Pd at 3.19 Å and 10 Ca at 3.56 to 4.14 Å", "Ca2 and Ca5": "2 Pd at 2.95 to 3.00 Å, 1 Rh at 2.93 to 3.11 Å and 9 Ca at 3.36 to 3.95 Å", "Ca3": "1 Rh at 2.94 Å, 2 Pd at 3.38 and 3.75 Å and 8 Ca at 3.61 to 3.90 Å", "Ca4": "2 Pd at 2.87 and 2.89 Å, 1 Rh at 2.99 Å and 7 Ca at 3.36 to 3.82 Å", "Rh": "8 Ca at 2.93 to 3.11 Å [square antiprism]", "Pd": "8 Ca at 2.87 to 3.75 Å"}, "lowest_mixture_of_other_formulas": [{"formula": "Ca5Pd2", "space_group": "C2/c", "share_of_atoms": 0.636, "formation_energy_eV_per_atom": -0.484, "structure_is_from": "the Materials Project"}, {"formula": "Ca3Rh", "space_group": "Pnma", "share_of_atoms": 0.364, "formation_energy_eV_per_atom": -0.305, "structure_is_by_analogy": true}], "energy_above_that_mixture_meV_per_atom": 78}, "notes_on_the_results": {"notes": ["No moments survive from a start with parallel spins."]}, "run_times": {"relaxation_and_ground_state": ["The learned potential PET-MAD, first guess at the structure, which DFT may not use (11 atoms): 11 s on 4 vCPUs (AMD EPYC).", "r²SCAN single point, 2 runs (11 atoms): 24 s (96 k-points, light settings) and 61 s (30 k-points, spin-polarised) on 4 vCPUs (AMD EPYC).", "r²SCAN single point, 2 runs (11 atoms): 19 s (270 k-points) and 19 s (96 k-points, spin-polarised, light settings) on 16 vCPUs (AMD EPYC).", "r²SCAN relaxation (11 atoms, 135 k-points, 5 steps): 22 s on 16 vCPUs (AMD EPYC).", "r²SCAN single point with band energies (11 atoms, 150 k-points, bands at 205 k-points): 28 s on 16 vCPUs (AMD EPYC).", "Together these used 30 vCPU-minutes."]}}